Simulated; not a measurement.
{"formula": "ZrCoNi2", "space_group": "P4/mmm", "property": "magnetocrystalline anisotropy and orbital moments", "method": {"name": "r²SCAN with spin–orbit coupling, in the projected form, by second variation, summed by tetrahedra", "program": "dft", "known_error": "On 20 ferromagnetic metals in our tests, given their measured structures and orders, it had the measured easy direction for 16 and the anisotropy constant within a factor of two for 10, but another order can reverse its sign. r²SCAN has no unique form for spins that can tilt. On 60 random magnets with small cells, in the DFT code but with smearing, older PAW data and coarser k-meshes, the spin–orbit part in its multicollinear form, which we trust less, differed from the projected form's by a median of 21%, and had the other sign for 6. In the projected form, second variation came within 10% of self-consistent runs for 56 of the 58 of those that had both."}, "notes": ["The anisotropy is for 0 K, and includes the dipolar energy. We haven't tested the orbital moments against measurements.", "The remaining notes are on the crystal's structure and ground state.", "r²SCAN puts the magnetic metals Cr, Fe and Co too low in energy beside many of their compounds, so one that has been made can seem unstable, most of all where that element is among its competing phases.", "r²SCAN can give a metal moments that are too large, or that the real one lacks, and can choose the wrong order."], "structure": {"cell": {"a": 3.677, "c": 3.787}, "sites": [["Zr", "1a", 0, 0, 0], ["Co", "1c", 0.5, 0.5, 0], ["Ni", "2e", 0, 0.5, 0.5]], "relaxed_in": "r²SCAN", "starting_structure": "a calculated one from the Alexandria database"}, "values": {"anisotropy_constant_MJ_per_m3": 0.16, "anisotropy_energy_meV_per_magnetic_atom": 0.05, "easy_axis": "c", "direction_is_clear_of_the_k_point_error": true, "spin_magnetisation_T": 0.18, "orbital_moments_μB": {"spins along c": {"Zr": -0.006, "Co": 0.038, "Ni": 0.015}, "spins along a": {"Zr": -0.003, "Co": 0.043, "Ni": 0.01}}}, "ground_state": {"method": "r²SCAN", "program": "dft", "energy_above_hull_meV_per_atom": 103, "magnetic_order": "ferromagnetic"}, "notes_on_the_results": {"notes": ["Spin–orbit coupling is added to the collinear state by second variation. In r²SCAN the spin moments within atomic spheres are Zr −0.16, Co 0.90, Ni 0.17 μB.", "The easy axis is c. Spins at right angles to it, along a, cost 0.050 meV per magnetic atom more, so K = 0.158 MJ/m³, to within about 0.012 from the k-points and how they are summed.", "In meV per magnetic atom, the energy along a less that along c is made of +0.0388 from spin–orbit coupling in second variation with smearing, +0.0076 from removing the smearing and +0.0040 from the dipolar fields between the atoms (without a sample's shape). Half the change in each element's spin–orbit energy is Zr +0.0128, Co +0.0167, Ni +0.0066. That splits what two elements cause together equally between them, and would add up to the first part if second order were exact.", "Orbital moments are means over a site's atoms, projected on orthogonalised (Löwdin) atomic orbitals, in second variation, and positive where parallel to the atom's spin.", "The anisotropy field 2|K|/M would be 2.21 T and the hardness 2.49, but no field, magnetic hardness or energy product is given as a value where μ₀M is under 0.2 T.", "The dipolar part is summed over the spin density of the run without spin–orbit coupling. It leaves out each atom's field on itself, taking an atom to be all the points that lie nearest to it.", "In its projected form, r²SCAN sees the spin density only along the direction that is being tested, so a tilt of the spins away from that direction has no exchange field.", "The finest k-mesh has 5,488 points. The directions' energies are summed on it by tetrahedra, which have no smearing but converge more slowly with the k-mesh. The density, the spin and orbital moments and the elements' shares have a Gaussian smearing of 0.1 eV. The PAW data and the cutoff, of 561 eV, are the defaults of the DFT code."]}, "run_times": {"this_property": ["r²SCAN single point (4 atoms, 686 k-points, spin-polarised): 23 s on 4 vCPUs (Intel Xeon).", "NumPy and SciPy, dipolar sum over the spin density: 3 s on 4 vCPUs (Intel Xeon).", "r²SCAN single point with force-theorem magnetic anisotropy, continued from the converged state (4 atoms, 686 k-points, 5,488-point k-mesh for the non-self-consistent bands, spin-polarised): 3.1 min on 4 vCPUs (Intel Xeon).", "Together these used 14 vCPU-minutes."]}}